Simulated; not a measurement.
{"formula": "Pb5ZrTi4O15", "space_group": "Cmm2", "property": "point defect", "of": {"defect": "Al on Ti's site", "site": ["Ti", "4e", 0, 0.1025, 0.4478]}, "method": {"name": "r²SCAN supercell at one k-point, searched from several starting structures in PBEsol, relaxed in VASP, given its energies by single points in our DFT code, corrected for its size, and set against HSE06's band edges", "program": "VASP 6.6.1 for the supercells' structures, with our DFT code for their energies, our DFT code for the band edges and the permittivity, and pydefect 0.10.1 for the correction", "known_error": "Twenty-four acceptors' levels were 0.26 eV from measured ones on average, and mostly too deep, and localised holes were up to 0.8 eV too deep; formation energies were 0.5 eV off for Schottky and Frenkel pairs, nearly all in halides, and a like calculation of neutral oxygen vacancies was 0.8 eV off. All those tests but the oxygen vacancies' had VASP's energies for the supercells, and not our DFT code's. The cells weren't relaxed again in our DFT code, which would usually change the energies only slightly. A capture's relaxation and emission peak are more sensitive to that."}, "notes": ["The remaining notes are on the crystal's structure and ground state.", "The gap in r²SCAN is typically 20 to 30% too narrow, by our tests."], "structure": {"cell": {"a": 5.526, "b": 27.645, "c": 4.381}, "sites": [["Pb", "2a", 0, 0, 0], ["Pb", "4e", 0, 0.2004, -0.0056], ["Pb", "4e", 0, 0.3974, 0.9962], ["Zr", "2b", 0, 0.5, 0.4433], ["Ti", "4e", 0, 0.1025, 0.4478], ["Ti", "4e", 0, 0.2991, 0.4461], ["O", "2b", 0, 0.5, 0.8924], ["O", "4c", 0.25, 0.25, 0.3507], ["O", "4e", 0, 0.103, 0.8459], ["O", "4e", 0, 0.2997, 0.8443], ["O", "8f", 0.2403, 0.0529, 0.3517], ["O", "8f", 0.2484, 0.3485, 0.3477]], "relaxed_in": "r²SCAN", "starting_structure": "a calculated one from the Materials Project"}, "values": {"host_band_gap_eV": 3.21, "stable_charges": [1, 0, -1], "transition_levels": [{"charges": "+1/0", "above_valence_band_eV": 0.14, "below_conduction_band_eV": 3.06}, {"charges": "0/-1", "above_valence_band_eV": 0.19, "below_conduction_band_eV": 3.01, "kind": "hole localised at the defect"}], "formation_energy_with_fermi_level_at_valence_band_top_eV": {"+1": null, "0": 1.61, "-1": 1.8}, "formation_energy_with_fermi_level_in_mid_gap_eV": 0.2, "growth_for_these_energies": {"favours_the_defect": "most", "chemical_potentials_from_elements_at_0_K_eV": {"Al": -6.62, "Ti": -8.03}, "in_equilibrium_with": ["the phases into which the crystal would decompose, in its place", "O₂ gas at 1000 K and 1 bar", "solid PbO from the Materials Project", "solid PbTiO₃ from the Materials Project", "solid Al₂O₃ from the Materials Project"]}, "unpaired_electrons": {"+1": null, "0": 1, "-1": 0}, "capture_of_a_carrier": {"charge_before": 0, "captures": "electron", "zero_phonon_line_eV": 3.01, "relaxation_energy_eV": 0.83, "mean_phonon_energy_meV": 47, "huang_rhys_factor": 17.5, "classical_barrier_to_nonradiative_capture_eV": 1.43, "emission_peak_if_radiative_eV": 2.18, "emission_width_at_300_K_eV": 0.55}}, "ground_state": {"method": "r²SCAN", "program": "our DFT code", "energy_above_hull_meV_per_atom": 10, "magnetic_order": "none"}, "notes_on_the_results": {"notes": ["Charges from +1 to −1 were calculated, in a supercell of 100 atoms whose images lie 10.4 Å apart. There, at one mean-value k-point, away from Γ, VASP relaxed ten defect structures with PBEsol, and then, with r²SCAN, the best at each charge that the defect held. A relaxation stops, often at its first step in the second functional, once it is predicted to gain under 4 meV more in the first or 8 meV in the second, and that gain is counted. One that runs out of steps may have up to 50 meV left. The size correction (after Kumagai and Oba) uses a static permittivity of 19 to 84 by axis. Of two sites it is on the one that is lowest at a charge of −1, by 0.01 eV in PBEsol. Its other charges were started only there, and on another site its levels may differ.", "Aligned by the mean electrostatic potential, HSE06's valence-band top lies 0.38 eV below r²SCAN's, and its conduction-band bottom 0.53 eV above r²SCAN's, whose gap is 2.29 eV with the supercell's settings. These values leave out spin–orbit coupling, which narrows the ground state's gap by 0.03 eV. Unless it is said below, a deep level stays put while those edges move, so its depth changes by that edge's shift.", "The formation energies and levels are from single points in our DFT code with r²SCAN, at the same k-point, on the structures that VASP relaxed: the perfect cell's and the defect's at charges of +1, 0 and −1, and also as the trapped hole distorts it. The elements' energies are our DFT code's too, as the chemical potentials are. The structures, the spins, the orbitals that decide which states count and the relaxation that follows a capture are VASP's. So are r²SCAN's own gap and band edges above.", "At the level (0/−1) the hole is localised on and around one O (one with 1 Al, 1 Pb and 1 Ti neighbours). Its energy is taken from the orbital that it empties, in the distorted cell with that orbital filled, since r²SCAN would spread it out, and moves with the valence-band top from r²SCAN to HSE06.", "At a charge of −1, it has 5 O at 1.81 to 1.95 Å, where Ti had 5 O at 1.74 to 1.99 Å. At a charge of +1, it has 5 O at 1.84 to 1.91 Å, where Ti had 5 O at 1.74 to 1.99 Å. At a charge of 0 the defect has the localised hole. 44% of its orbital is on one O, with 22% on one Pb nearby. The O's bond to Al, of 1.81 Å, lengthens by 0.04 Å, its bond to Ti, of 2.53 Å, lengthens by 0.18 Å, and its bond to Pb, of 2.61 Å, shortens by 0.20 Å. The O moves 0.29 Å relative to those neighbours.", "These energies put the crystal 10 meV per atom above its competing phases of other formulas, which is within the functional's error, so it is taken as level with them, which narrows the chemical potentials' range or fixes them.", "At a charge of 0 the defect can capture an electron from the conduction-band bottom, which frees 3.01 eV. The atoms then move, by 4.7 amu^½ Å in mass-weighted distance, and give 0.83 eV to phonons, so the emission peaks at 2.18 eV. Of that relaxation, 0.23 eV is the correction for the cell's size, mostly for the ions' polarisation beyond it. The motion and its forces are only those within the cell. By the forces that set off that motion, the phonons' mean energy is 47 meV, and so the Huang–Rhys factor is 18. That makes the band 0.47 eV wide at half its height in the cold, and 0.55 eV at 300 K. The two states' parabolas cross 1.4 eV up, which is the classical barrier to capture without light. Any error in HSE06's gap passes into these energies. Stiff modes rule the phonons' mean energy, so the Huang–Rhys factor is a lower bound. In our tests in GaN, this method's emission peaks were 0.15 to 0.9 eV too low.", "O₂ is taken as no richer than at 1000 K and 1 bar, and all else is at 0 K. With the Fermi level less than 1.40 eV below the conduction-band bottom its energy is below zero, so it would form until it had pushed the Fermi level back.", "The charge 0 is stable by only 0.03 eV, which is within this method's error, so it may not be stable at all. This Al has no valence electron left to give once the defect's charge is −1, so at +1 the further holes are on the host's atoms. Only the nearest neighbours are listed, so longer bonds may be left out. In such a compound of Pb and Ti, HSE06's gap may be too wide as well as too narrow, and the levels' depths err with it. The edges' error also passes into the formation energies of charged states, and of those with a shallow or localised carrier.", "With two or more holes, this defect may have a lower structure than the search found, since two O atoms can then bond, and not every pair was tried. So the values that this is likeliest to change aren't given, and the others are for the structures that were found."]}, "run_times": {"this_property": ["Our DFT code, r²SCAN single point (25 atoms, 30 k-points): 22 s on 4 vCPUs (AMD EPYC).", "Our DFT code, HSE06 single point with band energies (25 atoms, 30 k-points, bands at 4 k-points): 4.1 min on 16 vCPUs (AMD EPYC).", "Our DFT code, r²SCAN single point with band energies (25 atoms, 72 k-points, bands at 4 k-points): 44 s on 4 vCPUs (AMD EPYC).", "Our DFT code, r²SCAN DFPT Γ-point phonons, permittivity and Born charges with their ground state (25 atoms, 30 k-points, further k-points of its own for the field's response): 2.4 min on 16 vCPUs (AMD EPYC).", "Our DFT code, r²SCAN DFPT Γ-point phonons with their ground state (25 atoms, 100 k-points): 3.1 min on 16 vCPUs (AMD EPYC).", "pydefect, finite-size charge corrections, 17 runs: 2 to 7 s each on 4 vCPUs, summing to 57 s.", "Our DFT code, r²SCAN single point, 5 runs (100 atoms, 1 k-point): from 67 s (charged cell) to 2.0 min (spin-polarised) on 4 vCPUs (Intel Xeon), summing to 7.6 min.", "Our DFT code, r²SCAN single point with band energies (25 atoms, 72 k-points, bands at 14 k-points): 1.7 min on 4 vCPUs (Intel Xeon).", "Its runs, timed or not, include those on the perfect crystal, and any on an element, but not those behind its hull of competing phases."]}}